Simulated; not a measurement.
{"film": "amorphous In–Ga–Zn oxide (In:Ga:Zn = 1:1:4)", "defect": "one added F", "series": "Added F atoms in amorphous In–Ga–Zn oxide (In:Ga:Zn = 1:1:4), from site to site", "method": "Plane-wave PAW DFT in our DFT code, at the one k-point (¼, ¼, ¼) and at the film's own fixed lattice. r²SCAN found the structures, with the middle of a smooth cutoff at 330 eV in the searches and then at 540 eV. HSE06, DD-PBE0 and HISS are single points at those structures, at 510 eV. DD-PBE0 has 1/ε∞ = 0.272 of exact exchange, by the film's calculated ε∞, and HISS is a double range-separated hybrid. An even number of electrons was relaxed without spin, and then tested for a lower magnetic state in r²SCAN, but not in the hybrids. \"HSE06, relaxed\" is no single point, but has each structure converged again in HSE06. At each charge DFT relaxed starting structures about the site. Where a first round of those gave a form of the wanted sort, with an even number of electrons, a learned potential proposed more. The lowest form of that sort was taken, which needn't be the lowest in the cell. Where hops were searched, it then settled, step by step, into any lower minimum that it reaches with its charge kept, either over less than 0.2 eV or, if that minimum is no hop away, by a way no higher than its lowest hop. The film wasn't annealed about it. Only the ion F⁻ was searched, between the film's atoms or in the place of an O that it pushes out. The first starts lay within about 3.5 Å of the chosen O, and were followed wherever they relaxed to. A formation energy has the Fermi level at the same method's conduction edge, counts F from ½F₂ at rest, and has Kumagai and Oba's correction for a charge's images. The edges are from a 2×2×2 mesh through Γ. Electrons that spread over more than a quarter of the atoms are the band's, and give no value. Atoms' charges and spins, lengths and harmonic wavenumbers are r²SCAN's, the last with all but the defect's own atoms held. A free energy adds the ideal gases, those atoms' modes and an O₂'s spin states, less the chosen O's three modes for each O of the film that those atoms include or replace, and no other change in the film's vibrations or edges. To see whether the glass itself had relaxed, each of r²SCAN's forms was undone and relaxed, which can miss a gain. A form one hop away wasn't, and may include one. It's the end of a hop that was recorded, and others may end lower. In, Ga and Zn count as bonded to O, F or N within 2.65, 2.35 and 2.5 Å, and to Cl within 0.35 more. Two anions are bonded within 2.1 Å, or 2.3 with Cl. A metal's count of O leaves out an added O₂. Its bond to O is broken or made if it passes that length by 0.15 Å on both sides. Coordinates are in Å from the middle of the defect's anions, or from the O that has most of a lone hole, as are a form's distances to the chosen site and to other forms. The film's change leaves out any atom that is added or taken out, with its bonds.", "film's_making": "The film is modelled by 6 cubic, periodic and stoichiometric cells of 156 atoms, with no surface and no hydrogen of their own. A learned potential cooled each from a melt, at 10 K/ps from 1,900 to 700 K, at no pressure. 2 more of this film's cells were dropped for beginning to crystallise. r²SCAN relaxed the cells to zero pressure, though a cube keeps a shear stress of about 1 GPa, and aged them: it put a vacancy (neutral, and +2) or a proton at each O, or a hydride beside each metal atom, relaxed, undid that and relaxed again, and kept any form that was over 0.04 eV lower with no O–O or metal–metal bond. A wider search can still find lower ones. A sputtered or ALD film isn't made so, and its structure may differ.", "known_errors": "At 30 sites of ten such defects in three compositions, r²SCAN's search was repeated with up to twice the starts and other random shakes. Of their 55 forms, 51 kept their energy within 0.05 eV. The other four differed by 0.3 to 0.5 eV (20 to 35% of r²SCAN's mean gap), two each way, so a search can miss a lower form. In cells four times as large, relaxed again in r²SCAN at the lower cutoff and with no new search, 55 formation energies moved by 0.13 eV, and 39 levels by 0.12 (root mean squares; both about 9% of that gap). Those of charged added O, of two holes and of two trapped electrons moved by up to 0.5. At the same structures, 16 r²SCAN levels differed in VASP by 0.04 eV, and 47 formation energies by 0.08 (root mean squares; 3 and 6% of that gap).", "lab_check": "No energy or level of this defect in an amorphous film was compared with a measurement, so those and their trends with composition are unchecked. In crystals, the enthalpies of making ZnF₂ and GaF₃ from their metals' oxides and F₂, with O₂ given off, were compared with measured ones, at 298 K and with r²SCAN's harmonic modes. HSE06's were 2.5% off (0.05 eV for each F; a root mean square), within our bar of 0.2 eV, r²SCAN's and DD-PBE0's 3%, and HISS's 6%. HSE06's gap of amorphous InGaZnO₄ is 21% under measured ones, and DD-PBE0's and HISS's are 8 to 9% over.", "cell": {"atoms": "In12 Ga12 Zn48 O84", "side_Å": 12.49, "film's_density_g/cm³": 5.7}, "site": "cell 1, site 103, an O that was chosen at random, apart from its cell's others", "cell's_gap_eV": {"r²SCAN": 1.2, "HSE06": 2.38, "DD-PBE0": 3.29, "HISS": 3.28, "HSE06, relaxed": 2.43}, "calculated_static_permittivity_in_the_correction": 12.2, "charges": [{"charge": "−1", "starting_structures": "54", "it_is": "a fluoride ion", "its_anions": [{"atom": "F", "its_metals_(and_how_many_O_each_has)": "Zn at 1.96 Å (4 O), Zn at 2.03 Å (3 O)", "Bader_charge_e": -0.79}], "from_the_chosen_site_Å": 5.92, "film's_change": {"furthest_move": "O by 0.50 Å", "bonds_broken": "1 Zn–O", "bonds_made": "1 Zn–O"}, "atoms_within_3.5_Å_xyz": "F 0.00 0.00 0.00; Zn -1.29 1.35 0.60; Zn 0.97 -0.47 1.73; O -0.44 0.47 2.60; O 1.90 -1.20 -2.05; O -1.97 2.17 -1.10; O -0.27 -3.15 -0.61; O 1.22 2.94 0.67; O 2.65 0.57 1.91; O 1.65 -2.33 1.74; O 0.72 1.88 -2.66; Zn 2.19 0.65 -2.47; In 0.24 -2.37 -2.38; Zn -1.34 1.34 -2.80; O -3.10 0.62 1.27; O -3.01 -1.68 -0.53", "its_own_atoms'_wavenumbers_cm⁻¹": [345, 303, 123], "formation_energy_eV": {"r²SCAN": -3.07, "HSE06": -3.11, "DD-PBE0": -3.53, "HISS": -3.69, "HSE06, relaxed": -3.14}, "of_which_the_images'_correction_in_r²SCAN_eV": 0.11, "to_add_for_a_free_energy_eV": {"against": "1 bar of F₂", "100 °C": 0.31, "250 °C": 0.43}}], "note_on_the_runs": "A run of rough relaxations has up to four, with the time of all and the steps of the longest.", "run_times": ["rough r²SCAN relaxations of a search, in our DFT code, 16 runs (156 to 157 atoms): 103 to 1,550 s each on 4 vCPUs (AMD EPYC, Intel Xeon).", "relaxations with a learned potential, and not DFT (157 atoms): 4 s on one shared H100.", "r²SCAN relaxation and single point, in our DFT code (157 atoms): 379 s on 8 vCPUs (Intel Xeon).", "single points in HSE06, DD-PBE0, HISS, with the search for lower states, in our DFT code (157 atoms): 48 s on one H100.", "HSE06 relaxation and single point, in our DFT code (157 atoms): 21 s on one H100.", "r²SCAN force constants by finite differences, in our DFT code, 2 runs (156 to 157 atoms): 165 to 209 s each on 8 vCPUs (AMD EPYC).", "the molecule F₂ in each method, with its modes, in our DFT code (2 atoms): 183 s on 8 vCPUs (AMD EPYC).", "rough r²SCAN relaxations of a search, in our DFT code (156 atoms): 11 s on one H200.", "r²SCAN relaxation and single point, in our DFT code (156 atoms): 15 s on one H200.", "single points in HSE06, DD-PBE0, HISS, with the search for lower states, in our DFT code (156 atoms): 35 s on one H200.", "HSE06 relaxation and single point, in our DFT code (156 atoms): 19 s on one H200.", "single points in r²SCAN, HSE06, DD-PBE0, HISS, with the search for lower states, in our DFT code (156 atoms): 98 s on one H200.", "single points in HSE06, with the search for lower states, in our DFT code (156 atoms): 32 s on one H200."]}